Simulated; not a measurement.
{"formula": "C", "space_group": "Fd-3m", "property": "a calculation that gave no result", "of": {"calculation": "a search for hops in a learned potential", "settings": {"ion": "C", "by": "interstitial", "charge": 0}}, "method": {"name": "a search for hops in a learned potential, for the crystal as relaxed in r²SCAN", "program": "UPET 0.3.1, and the DFT code"}, "notes": ["The remaining notes are on the crystal's structure and ground state.", "A real form can lie above another if it is made at high pressure or temperature. DFT can also misrank two forms, as r²SCAN puts rutile above anatase, and hcp Co above bcc.", "The gap in r²SCAN is typically 20 to 30% too narrow, by our tests."], "caution": "The crystal's structure or ground state is in some doubt; see the notes after the results.", "structure": {"origin_choice": 2, "cell": {"a": 3.56}, "sites": [["C", "8a", 0.125, 0.125, 0.125]], "relaxed_in": "r²SCAN", "starting_structure": "a measured one from the Crystallography Open Database"}, "ground_state": {"method": "r²SCAN", "program": "dft", "energy_above_hull_meV_per_atom": 113, "magnetic_order": "none"}, "notes_on_the_results": {"notes": ["No barrier is given for interstitial C in a neutral cell, since the search in the learned potential failed to reach the saddle of a hop that may decide the barrier, and a second search, in PET-OMat, gave no sound path either. So DFT had no sound path to calculate. The search ran in the learned potential PET-MAD, in a supercell of 54 atoms that repeats every 7.6 Å, with the crystal's lattice held. The interstitial and its saddles were then relaxed again in a cell of 324 atoms (13.1 Å), whose energies are given. The potential has no notion of charge. The interstitial is at (0.38, 0.37, 0.05), with 3 C at 1.24 to 1.40 Å. Energies are counted from the interstitial's lowest form. The lowest hops are one of 1.29 Å, with its saddle at 2.08 eV; one of 0.61 Å along ⟨100⟩, at 2.34 eV. Of 9 candidate hops, 3 were followed to a saddle, and 1 of those proved to be several hops in a row. As the potential relaxes them, without DFT, the hops that it followed to a saddle cross the crystal in all three directions at 2.08 eV, which is at best an upper limit. That figure doesn't count as a value. Halfway along, and roughly relaxed by the potential in the smaller cell, one hop whose saddle wasn't reached lies at 0.83 eV. The search broke down there, so that is no result. Every barrier, place, length and energy here, but the perfect crystal's, comes from structures that the learned potential relaxed and DFT didn't. Fixed settings of the search for hops, unless a run says otherwise: BFGS relaxes the defect's forms to 0.015 eV/Å or for 150 steps, whichever comes first. A band starts with 5 to 9 images between its ends, and has springs of 1 eV/Å² and the improved tangent. FIRE moves it to 0.3 eV/Å or for 25 steps, and then, with its top image climbing and looser limits for the others, to 0.04 eV/Å or for 80 steps. A band that passes a resting place is split there. A top image that hasn't settled is then moved on its own, by BFGS. A hop is given up if its ends relax to other places, if over 0.12 eV/Å is left on its top image, or if an atom jumps over 2.2 Å between images. In a larger cell BFGS relaxes each form and saddle to 0.01 eV/Å or for 110 steps, with a saddle kept from moving along its band. Any band still running 120 minutes into the search is stopped, and so is any relaxation at 180 minutes. Within one search, any second potential only recalculates the energies, with no atom moved, and its figures aren't given here.", "The remaining notes are on the crystal's structure and ground state.", "Another structure of this formula, a measured one (COD 1200018) in space group R-3m, whose strongest bonds, judged by their lengths, form layers, lies 113 meV per atom below the crystal."]}, "run_times": {"this_calculation": ["The learned potential PET-MAD, relaxations and nudged elastic bands for an interstitial's hops (55 atoms, at least 3 paths, minima and saddles relaxed again with 325 atoms): 6.5 min on 16 vCPUs (AMD EPYC).", "The learned potential PET-OMat, relaxations and nudged elastic bands for an interstitial's hops (55 atoms, at least 3 paths, minima and saddles relaxed again with 325 atoms): 13 min on 16 vCPUs (AMD EPYC).", "Together these used 5.1 vCPU-hours."]}}